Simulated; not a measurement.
{"formula": "CsMoH2Cl8", "space_group": "P-1", "property": "orbital make-up of the electronic states", "method": {"name": "r²SCAN+U+rVV10 (U = 2.7 eV on Mo), with Löwdin's projections of the states", "program": "our DFT code", "known_error": "In our tests on eleven compounds of Cr to Ni, VASP's U, which acts on other orbitals than our DFT code's, gave the d states 1 to 9 points more of the valence edge, in one made the lowest empty state another band's, and moved the d states' centre up by up to 0.4 eV and the anion's p down by up to 0.6 in the five where those were compared, while another choice of orbitals often changes a share by 10 to 60% of itself."}, "notes": ["Our DFT code projects the states on free atoms' orbitals, made orthogonal by Löwdin's method, and our own script averages over energy, so counts and shares are approximate.", "A shell's centre is the mean energy of the middle 80% of its filled states, over all its element's atoms, and its marks are the means around their 10% and 90% points. Its count includes its share of the bonds, so a formally empty shell has one too.", "Energies are from the valence-band top, and states are counted down to −12 eV, or −17 for Cs 5p, Mo 4d and Cl 3p. A shell may have gaps between its marks, so its centre is a mean and needn't be a level. Weight in a distant band can pull a mark far out, and the centre too.", "The U lowers the filled states of the shell that it acts on and raises the empty ones, so these figures depend on its size.", "The shares of the highest filled and the lowest empty state are means over any states that are degenerate with them. Those within 0.3 eV can differ, since a flatter band nearby can outweigh that state.", "The rest of the states lies in shells that aren't named, such as most elements' outer s, or in no orbital, as between the atoms. Most metals' empty p shells aren't projected on, so their neighbours' counts and shares take in part of that weight.", "The empty d shell of Cs isn't projected on, so the other atoms' shares take in part of that weight.", "These states are calculated without spin–orbit coupling, which would split Cs 5p.", "The remaining notes are on the crystal's structure and ground state.", "r²SCAN+U+rVV10 can choose the wrong magnetic order, or give one to a crystal that really has none."], "caution": "The crystal's structure or ground state is in some doubt; see the notes after the results.", "values": {"filled_shells": {"Cs 5p": {"electrons_per_atom": 6.0, "centre_eV": -6.19, "lower_mark_eV": -6.3, "upper_mark_eV": -5.6}, "Mo 4d": {"electrons_per_atom": 4.4, "centre_eV": null, "lower_mark_eV": null, "upper_mark_eV": -1.4}, "H 1s": {"electrons_per_atom": 0.4, "centre_eV": -5.22, "lower_mark_eV": -5.5, "upper_mark_eV": -4.7}, "Cl 3p": {"electrons_per_atom": 5.3, "centre_eV": -1.94, "lower_mark_eV": -4.4, "upper_mark_eV": -0.7}}, "shares_within_0.3_eV_of_the_valence_band_top_percent": {"Cl 3p": 64, "Mo 4d": 33, "the rest": 2}, "shares_within_0.3_eV_of_the_conduction_band_bottom_percent": {"Mo 4d": 60, "Cl 3p": 38, "the rest": 3}, "shares_of_the_highest_filled_state_percent": {"Cl 3p": 66, "Mo 4d": 32, "the rest": 2}, "shares_of_the_lowest_empty_state_percent": {"Mo 4d": 63, "Cl 3p": 34, "the rest": 3}}, "structure": {"cell": {"a": 6.182, "b": 6.283, "c": 8.813, "alpha": 60.97, "beta": 91.52, "gamma": 81.65}, "sites": [["Cs", "1a", 0, 0, 0], ["Mo", "1b", 0, 0, 0.5], ["H", "2i", 0.3824, 0.4594, 0.7209], ["Cl", "2i", 0.2116, 0.69, 0.4574], ["Cl", "2i", 0.105, 0.3055, 0.2417], ["Cl", "2i", 0.3057, 0.0092, 0.6529], ["Cl", "2i", 0.4475, 0.3341, 0.8882]], "relaxed_in": "r²SCAN+U+rVV10 (U = 2.7 eV on Mo)", "starting_structure": "a calculated one from the Alexandria database"}, "ground_state": {"method": "r²SCAN+U+rVV10", "program": "our DFT code", "energy_above_hull_meV_per_atom": 7, "magnetic_order": "antiferromagnetic"}, "notes_on_the_results": {"notes": ["Part of Mo 4d lies far down, among the s bands, which pull its lower mark down to −9.2 eV, and can pull its centre too, which comes out at −3.69 eV, so neither is given as a value.", "The highest energy at which Cs 5p holds most of the states is −6.08 eV, and the next band begins 0.60 eV above that.", "The remaining notes are on the crystal's structure and ground state.", "The crystal's relaxation moved far from the starting structure.", "The crystal's strongest bonds, judged by their lengths, formed layers before its relaxation, and now form a three-dimensional network.", "The electrons with a U may settle in several states, and this is the lowest that a search found in this cell.", "The gap in r²SCAN+U+rVV10 may be too narrow, but a U on Mo or W can also open a gap in a crystal that is really a metal."]}, "run_times": {"this_property": ["Our DFT code, r²SCAN+U+rVV10 single point with density of states (24 atoms, 36 k-points, 315-point k-mesh for the density of states, spin-polarised): 4.0 min on 16 vCPUs (Intel Xeon)."]}}